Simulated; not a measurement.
{"material": "amorphous SiO₂/largely crystalline HfO₂ with an oxide layer of Cs", "family": "dipole layers between amorphous silica and largely crystalline hafnia", "design": {"dopant": "Cs", "codopant": null, "share": 50}, "added_cations_1e14_per_cm2": {"Cs": 7.26}, "method": "Learned potentials made this structure. NEP89 quenched the two films, and PET-MAD relaxed them, and then, with every mass set to 25 u, melted the middle of the stack at 5000 K, held it at 3200 K for 4.5 ps, cooled it to 1400 K in 9 ps and then to 100 K, and relaxed it. r²SCAN at 500 eV (PAW, Γ point, dipole correction) then relaxed it for up to 12 steps, towards 0.12 eV/Å. Atoms tagged 0 stayed where the potentials put them, and those tagged 2 moved as one body. The undoped stacks' and crystalline oxides' values were calculated beforehand in the DFT code, with the same PAW files. A threshold shift is the vacuum step of a blank, which is the same stack with a layer of HfO₂, less this stack's.", "check_against_measurements": "This method missed its check: for six elements, differences between mean shifts were 0.32 V off, where 0.25 was allowed and predicting no change gives 0.44. That supports a large change's direction, and not its size. The other quantities are unchecked. No measured shift was compared for Cs.", "limits": "There is no silicon channel, gate metal or fixed charge, and the layer was put at the interface by hand. The potentials have no explicit long-range electrostatics. PET-MAD's energies favour large dipoles more than r²SCAN's do, so it probably exaggerates differences between layers. The slab's free faces can set its gap. The melt's height is fixed by an assumed volume for each oxide, which the added thickness mostly repeats.", "note": "This is one small glass. Its step scatters from glass to glass by 0.6 to 1.2 V, depending on the layer, so only the mean of many is a prediction. A state's shares are as the DFT code divides it among the atoms, and another division would give other shares.", "zero_of_the_shifts": "The blank only adds HfO₂ to HfO₂, which should shift nothing, yet its vacuum step lies 0.26 ± 0.05 V from that of the stack with no layer, for an unknown cause. So the zero of these shifts is unsure by about that much, and those from the blank were mostly more negative than the measured ones.", "threshold_shift_of_all_cells_V": {"mean": -2.41, "standard_error": 0.131, "cells": 118, "mean_from_the_stack_with_no_layer": -2.133}, "r2SCAN": {"vacuum_step_hafnia_less_silica_eV": 1.857, "slab_gap_eV": 1.951, "highest_filled_state_shares": {"O": 0.92, "Si": 0.0, "Hf": 0.05, "Cs": 0.03}, "lowest_empty_state_shares": {"O": 0.7, "Si": 0.27, "Hf": 0.0, "Cs": 0.02}, "threshold_shift_V": -3.537, "largest_force_left_eV_per_angstrom": 0.417, "dopants": {"Cs": {"effective_coordination_number": 4.37, "oxygen_bond_angstrom": 2.964, "share_of_its_oxygens_on_Si": 0.24, "share_of_its_oxygens_on_Hf": 0.76}}, "Si_O_Si_bridges": 46, "oxygens_on_one_Si": 3, "O_O_bonds": 0}, "structure_from_the_learned_potentials": {"cell_angstrom": [10.5, 10.5, 31.0], "elements": "O O Si O O Si O Si Si O O O Si O O O O O O O O O O Si O O O O O Si Si O Si Si O O O O Si O O O O Si Si O Si Si Si O O Si Si O Si O O O Si O O O Si O Si O O Si O O O Si O O Hf O O O Hf O Hf O O O O O O Hf O O Hf O O O O O Hf O Hf O Hf O Hf O Hf Hf O Hf Hf Hf O Hf O O Hf O O Hf O Hf O Hf O O O O O O O O Hf Hf O Hf O O O O Hf O Hf O O O O Cs Cs Cs Cs Cs Cs Cs Cs O O O", "tags": "101110010000011110111100011001100101111000100010100000101101001000011010121221211211122112111121122211222212222121212122112212211112111222211212111111111111", "positions_angstrom": [[6.952, 7.758, 11.73], [4.267, 9.809, 8.988], [2.017, 2.674, 10.637], [0.279, 3.149, 13.412], [0.553, 2.067, 11.029], [1.011, 0.326, 6.94], [6.202, 9.382, 7.067], [8.034, 0.239, 12.101], [4.406, 6.244, 7.409], [1.91, 1.123, 5.839], [3.037, 5.492, 7.8], [6.726, 3.792, 5.38], [10.164, 8.204, 6.828], [1.145, 6.553, 10.245], [9.32, 1.022, 12.737], [2.639, 9.622, 13.372], [8.773, 3.352, 11.653], [7.624, 4.59, 7.798], [2.101, 9.66, 10.648], [5.051, 8.561, 13.247], [2.568, 3.349, 12.023], [2.963, 1.461, 10.106], [8.337, 10.475, 8.058], [10.288, 6.881, 9.369], [7.386, 8.302, 9.106], [1.89, 3.854, 9.546], [8.575, 9.672, 11.01], [5.408, 3.419, 7.661], [9.9, 5.67, 8.363], [1.925, 9.029, 12.064], [6.676, 8.355, 13.252], [10.489, 1.35, 7.646], [3.357, 1.663, 6.366], [1.35, 6.73, 11.823], [8.288, 2.269, 6.726], [1.145, 5.464, 12.73], [2.856, 7.518, 12.137], [2.503, 4.111, 14.621], [7.997, 8.206, 10.586], [9.252, 4.658, 5.876], [2.946, 2.609, 7.647], [0.332, 9.541, 6.214], [0.571, 8.139, 12.291], [2.288, 4.052, 7.975], [7.985, 3.82, 6.407], [8.599, 2.178, 9.362], [7.716, 2.687, 10.594], [4.647, 9.438, 7.446], [2.849, 10.48, 9.447], [0.233, 6.815, 6.193], [1.908, 10.267, 8.165], [6.268, 4.406, 8.651], [8.918, 1.454, 7.964], [4.84, 5.424, 6.043], [1.712, 3.977, 13.307], [10.433, 8.205, 8.442], [3.226, 7.424, 14.948], [6.569, 3.757, 10.126], [7.622, 9.087, 7.721], [9.166, 7.083, 10.517], [4.16, 0.255, 6.593], [5.475, 5.844, 8.618], [9.995, 2.41, 12.215], [4.175, 7.852, 7.199], [10.364, 5.351, 6.831], [8.543, 8.26, 6.668], [1.026, 4.237, 6.974], [3.567, 8.248, 13.709], [7.262, 9.917, 13.256], [4.233, 2.712, 5.449], [7.098, 1.393, 11.388], [5.255, 3.833, 6.065], [7.948, 3.351, 19.693], [6.766, 0.787, 25.56], [6.914, 2.633, 21.379], [6.769, 4.286, 25.57], [1.514, 0.785, 25.561], [5.444, 2.454, 19.995], [2.81, 9.527, 25.192], [3.019, 7.768, 21.976], [6.885, 5.886, 21.536], [9.536, 2.535, 23.801], [2.905, 2.595, 19.764], [0.114, 2.566, 20.103], [8.405, 6.244, 20.275], [9.207, 7.787, 25.613], [6.814, 6.033, 23.608], [4.262, 4.23, 19.953], [5.598, 4.292, 21.893], [6.811, 9.537, 23.603], [1.77, 6.016, 21.462], [0.381, 0.687, 21.939], [2.845, 0.758, 21.504], [5.936, 7.804, 21.955], [6.815, 2.543, 23.606], [0.379, 4.316, 22.019], [9.501, 4.347, 20.483], [1.562, 6.031, 23.608], [2.813, 2.531, 25.194], [6.766, 7.788, 25.562], [6.898, 9.751, 21.448], [8.075, 0.97, 21.198], [8.062, 9.533, 25.187], [4.282, 9.529, 23.801], [0.148, 0.785, 24.087], [8.063, 2.533, 25.191], [5.593, 9.532, 19.969], [8.063, 6.034, 25.194], [2.811, 6.028, 25.196], [0.148, 7.784, 24.088], [3.956, 7.781, 25.619], [4.178, 0.757, 19.859], [3.961, 4.279, 25.62], [9.486, 0.801, 18.136], [5.397, 7.781, 24.091], [0.407, 7.74, 21.853], [4.285, 6.031, 23.808], [9.697, 0.604, 20.007], [1.514, 7.78, 25.564], [0.151, 4.284, 24.091], [9.729, 7.593, 17.844], [1.754, 9.502, 21.474], [9.207, 0.781, 25.612], [9.534, 9.535, 23.795], [3.103, 6.246, 19.894], [3.955, 0.776, 25.614], [1.565, 2.541, 23.607], [4.476, 4.393, 18.055], [0.414, 5.83, 19.887], [3.977, 0.722, 17.978], [4.336, 7.784, 20.495], [5.402, 4.283, 24.095], [8.171, 4.274, 22.003], [1.713, 2.52, 21.421], [2.84, 4.288, 21.599], [4.287, 2.533, 23.807], [1.561, 9.532, 23.605], [9.21, 4.282, 25.614], [5.396, 0.781, 24.089], [5.584, 6.106, 20.033], [9.834, 7.691, 19.766], [1.518, 4.284, 25.569], [8.453, 9.124, 20.299], [9.535, 6.034, 23.804], [7.206, 7.443, 14.399], [8.035, 9.59, 16.692], [1.609, 2.407, 17.282], [6.447, 2.314, 17.398], [2.34, 5.841, 17.188], [5.178, 4.962, 13.262], [1.909, 9.409, 17.264], [9.746, 6.382, 15.104], [6.824, 6.079, 17.622], [3.1, 9.276, 19.885], [5.671, 0.818, 21.991], [0.498, 9.494, 19.844]]}, "structure_after_r2SCAN": {"cell_angstrom": [10.5, 10.5, 31.0], "elements": "O O Si O O Si O Si Si O O O Si O O O O O O O O O O Si O O O O O Si Si O Si Si O O O O Si O O O O Si Si O Si Si Si O O Si Si O Si O O O Si O O O Si O Si O O Si O O O Si O O Hf O O O Hf O Hf O O O O O O Hf O O Hf O O O O O Hf O Hf O Hf O Hf O Hf Hf O Hf Hf Hf O Hf O O Hf O O Hf O Hf O Hf O O O O O O O O Hf Hf O Hf O O O O Hf O Hf O O O O Cs Cs Cs Cs Cs Cs Cs Cs O O O", "tags": "101110010000011110111100011001100101111000100010100000101101001000011010121221211211122112111121122211222212222121212122112212211112111222211212111111111111", "positions_angstrom": [[6.945, 7.786, 11.746], [4.267, 9.809, 8.988], [2.044, 2.674, 10.652], [0.337, 3.102, 13.382], [0.574, 2.059, 10.983], [1.011, 0.326, 6.94], [6.202, 9.382, 7.067], [8.041, 0.239, 12.092], [4.406, 6.244, 7.409], [1.91, 1.123, 5.839], [3.037, 5.492, 7.8], [6.726, 3.792, 5.38], [10.164, 8.204, 6.828], [1.16, 6.547, 10.195], [9.344, 1.014, 12.688], [2.674, 9.543, 13.373], [8.817, 3.357, 11.627], [7.624, 4.59, 7.798], [2.125, 9.674, 10.655], [5.088, 8.526, 13.362], [2.611, 3.308, 12.025], [2.994, 1.476, 10.069], [8.337, 10.475, 8.058], [10.288, 6.881, 9.369], [7.386, 8.302, 9.106], [1.916, 3.85, 9.539], [8.576, 9.678, 10.98], [5.408, 3.419, 7.661], [9.9, 5.67, 8.363], [2.0, 8.968, 12.047], [6.72, 8.348, 13.302], [10.489, 1.35, 7.646], [3.357, 1.663, 6.366], [1.419, 6.684, 11.782], [8.288, 2.269, 6.726], [1.188, 5.414, 12.663], [2.924, 7.48, 12.063], [2.495, 4.103, 14.644], [7.986, 8.207, 10.608], [9.252, 4.658, 5.876], [2.946, 2.609, 7.647], [0.332, 9.541, 6.214], [0.633, 8.097, 12.228], [2.288, 4.052, 7.975], [7.985, 3.82, 6.407], [8.599, 2.178, 9.362], [7.729, 2.698, 10.613], [4.647, 9.438, 7.446], [2.852, 10.487, 9.459], [0.233, 6.815, 6.193], [1.908, 10.267, 8.165], [6.268, 4.406, 8.651], [8.918, 1.454, 7.964], [4.84, 5.424, 6.043], [1.754, 3.952, 13.304], [10.433, 8.205, 8.442], [3.128, 7.304, 14.902], [6.586, 3.748, 10.096], [7.622, 9.087, 7.721], [9.157, 7.086, 10.494], [4.16, 0.255, 6.593], [5.475, 5.844, 8.618], [10.03, 2.402, 12.192], [4.175, 7.852, 7.199], [10.364, 5.351, 6.831], [8.543, 8.26, 6.668], [1.026, 4.237, 6.974], [3.596, 8.155, 13.712], [7.259, 9.93, 13.231], [4.233, 2.712, 5.449], [7.109, 1.396, 11.371], [5.255, 3.833, 6.065], [8.477, 3.5, 19.598], [7.319, 0.845, 25.504], [7.44, 2.707, 21.315], [7.322, 4.344, 25.514], [2.068, 0.843, 25.505], [6.006, 2.542, 19.865], [3.364, 9.585, 25.136], [3.581, 7.814, 21.902], [7.41, 5.94, 21.492], [10.089, 2.593, 23.745], [3.446, 2.629, 19.672], [0.649, 2.62, 20.022], [8.984, 6.332, 20.314], [9.761, 7.845, 25.557], [7.367, 6.091, 23.552], [4.786, 4.297, 19.833], [6.125, 4.353, 21.793], [7.364, 9.594, 23.547], [2.345, 6.07, 21.43], [0.938, 0.753, 21.866], [3.406, 0.835, 21.453], [6.475, 7.859, 21.879], [7.368, 2.601, 23.55], [0.953, 4.353, 21.96], [10.048, 4.411, 20.472], [2.116, 6.089, 23.552], [3.366, 2.588, 25.138], [7.32, 7.846, 25.506], [7.445, 9.823, 21.425], [8.605, 1.05, 21.125], [8.615, 9.591, 25.131], [4.836, 9.587, 23.745], [0.702, 0.842, 24.031], [8.616, 2.591, 25.135], [6.198, 9.592, 19.889], [8.616, 6.092, 25.138], [3.365, 6.086, 25.14], [0.701, 7.842, 24.032], [4.509, 7.839, 25.562], [4.757, 0.83, 19.831], [4.514, 4.337, 25.564], [9.835, 0.79, 18.113], [5.95, 7.839, 24.035], [0.968, 7.806, 21.78], [4.838, 6.089, 23.752], [10.227, 0.664, 19.969], [2.068, 7.838, 25.508], [0.705, 4.342, 24.035], [10.263, 7.635, 17.893], [2.324, 9.582, 21.435], [9.76, 0.839, 25.556], [10.087, 9.593, 23.739], [3.656, 6.318, 19.814], [4.508, 0.834, 25.558], [2.118, 2.598, 23.551], [4.911, 4.487, 17.894], [0.968, 5.88, 19.864], [4.632, 0.714, 17.923], [4.902, 7.836, 20.428], [5.955, 4.341, 24.039], [8.702, 4.31, 21.959], [2.253, 2.574, 21.362], [3.409, 4.341, 21.48], [4.841, 2.591, 23.751], [2.114, 9.59, 23.548], [9.764, 4.34, 25.558], [5.95, 0.839, 24.032], [6.171, 6.163, 19.913], [10.406, 7.771, 19.824], [2.071, 4.341, 25.513], [9.014, 9.194, 20.29], [10.088, 6.092, 23.748], [7.325, 7.484, 14.445], [7.769, 9.391, 17.575], [2.05, 2.245, 17.257], [6.964, 2.332, 17.277], [2.256, 5.734, 17.428], [5.168, 4.959, 15.083], [2.569, 9.322, 17.302], [10.191, 7.33, 15.112], [7.764, 5.71, 17.722], [3.69, 9.355, 19.855], [6.2, 0.894, 21.888], [1.071, 9.575, 19.784]]}, "run_times": ["melt and quench of 2 cells with the learned potential PET-MAD, 64 runs (156 atoms): 2,062 to 5,764 s each on 4 vCPUs (AMD EPYC, Intel Xeon).", "r²SCAN relaxation, 125 runs (156 atoms): 145 to 1,074 s each on 16 vCPUs (AMD EPYC, Intel Xeon).", "HSE06 single point, 4 runs (156 atoms): 440 to 993 s each on 16 vCPUs (AMD EPYC, Intel Xeon)."]}